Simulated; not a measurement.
{"formula": "Cs3HgH5", "space_group": "I4/mcm", "property": "band gap", "method": {"name": "HSE06, without phonons or spin–orbit coupling, but for the values that name the coupling", "program": "dft", "known_error": "In our tests on 150 semiconductors to which it gave 1 to 4 eV, HSE06 missed the measured gap by 0.3 eV on average, and was up to about 1 eV too narrow in ionic ones."}, "notes": ["HSE06's band edges were sought on its k-mesh, at points where the ground state's bands lie at or near their edges, and where its own levels pointed to a narrower gap. So a place that symmetry doesn't fix is usually taken from those bands, and is only rough.", "The change that spin–orbit coupling makes to the gap is from HSE06 made self-consistent with it.", "Coordinates of k are in the reciprocal axes of the conventional cell."], "structure": {"cell": {"a": 8.395, "c": 12.651}, "sites": [["Cs", "4a", 0, 0, 0.25], ["Cs", "8h", 0.1804, 0.6804, 0], ["Hg", "4b", 0, 0.5, 0.25], ["H", "4c", 0, 0, 0], ["H", "16l", 0.1219, 0.6219, 0.3351]], "relaxed_in": "r²SCAN", "starting_structure": "a calculated one from the Alexandria database"}, "values": {"band_gap_eV": 3.7, "gap_type": "indirect", "valence_top_at": "Γ", "conduction_bottom_at": "near k = (0.13, 0.13, 0)", "least_direct_gap_eV": 3.74, "least_direct_gap_at": "Γ", "band_gap_with_spin_orbit_eV": 3.69, "least_direct_gap_with_spin_orbit_eV": 3.74}, "ground_state": {"method": "r²SCAN", "program": "dft", "energy_above_hull_meV_per_atom": 0, "band_gap_eV": 3.13, "band_gap_with_spin_orbit_eV": 3.13, "magnetic_order": "none"}, "notes_on_the_results": {"notes": ["At their nearest, the two edges' k-points lie 0.14 Å⁻¹ apart."]}, "run_times": {"this_property": ["HSE06 single point with band energies, 2 runs (18 atoms): 8 s (2×2×2 k-mesh, bands at 1 k-point) and 13 s (16 k-points, bands at 2 k-points) on 16 vCPUs (AMD EPYC).", "HSE06+SOC single point with band energies (18 atoms, 2×2×2 k-mesh, bands at 1 k-point): 24 s on 16 vCPUs (AMD EPYC).", "Together these used 12 vCPU-minutes."]}}